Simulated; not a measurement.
{"formula": "Rb8O3Cl2", "space_group": "C2/m", "property": "band gap", "method": {"name": "HSE06, without phonons or spin–orbit coupling, but for the values that name the coupling", "program": "dft", "known_error": "In our tests on 150 semiconductors to which it gave 1 to 4 eV, HSE06 missed the measured gap by 0.3 eV on average, and was up to about 1 eV too narrow in ionic ones."}, "notes": ["Coordinates of k are in the reciprocal axes of the conventional cell."], "structure": {"cell": {"a": 15.412, "b": 8.385, "c": 7.13, "beta": 109.17}, "sites": [["Rb", "4i", 0.095, 0, 0.4048], ["Rb", "4i", 0.3862, 0, 0.5108], ["Rb", "8j", 0.1011, 0.217, 0.8873], ["O", "2a", 0, 0, 0], ["O", "4h", 0, 0.2599, 0.5], ["Cl", "4i", 0.2747, 0, 0.8369]], "relaxed_in": "r²SCAN+rVV10", "starting_structure": "a calculated one from the Alexandria database"}, "values": {"band_gap_eV": 1.92, "gap_type": "indirect", "valence_top_at": "zone-boundary point k = (0.5, 0.5, 0)", "conduction_bottom_at": "Γ", "least_direct_gap_eV": 1.96, "least_direct_gap_at": "Γ", "band_gap_with_spin_orbit_eV": 1.92}, "ground_state": {"method": "r²SCAN+rVV10", "program": "dft", "energy_above_hull_meV_per_atom": 44, "band_gap_eV": 0.99, "magnetic_order": "none"}, "notes_on_the_results": {"notes": ["Spin–orbit coupling doesn't change the gap in r²SCAN on this structure, and so is taken not to change HSE06's."]}, "run_times": {"this_property": ["HSE06 single point with band energies (13 atoms, 48 k-points, bands at 5 k-points): 27 s on 32 vCPUs (Intel Xeon).", "r²SCAN single point (13 atoms, 24 k-points): 11 s on 4 vCPUs (Intel Xeon).", "r²SCAN single point (13 atoms, 100 k-points): 15 s on 16 vCPUs (AMD EPYC).", "r²SCAN single point with band energies (13 atoms, 24 k-points, bands at 77 k-points): 15 s on 16 vCPUs (Intel Xeon).", "r²SCAN single point with band energies (13 atoms, 24 k-points, bands at 23 k-points): 14 s on 4 vCPUs (Intel Xeon).", "r²SCAN+SOC single point with band energies (13 atoms, 24 k-points, with a search for the band edges over many further k-points): 23 s on 16 vCPUs (Intel Xeon).", "Together these used 30 vCPU-minutes.", "Of these, the runs added for a study of the band edges with spin–orbit coupling (methods run: r²SCAN, r²SCAN+SOC) used 16 vCPU-minutes.", "A calculation may also rest on runs that weren't added for it."]}}